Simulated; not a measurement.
{"formula": "CsK2NpO4", "space_group": "C2/m", "property": "Mössbauer parameters", "of": {"nucleus": "237Np"}, "method": {"name": "r²SCAN", "program": "dft", "known_error": "In our tests its isomer shifts missed 6 measured ones by 6 mm/s on average, of a range of 92."}, "notes": ["The parameters are for atoms at rest. They are calculated with harder PAW data than usual. Velocities are for the γ ray of 59.54 keV. They are calculated without the U, on the structure and in the magnetic order that r²SCAN+U gave. The coupling is eQVzz, for the ground level's tabulated quadrupole moment Q of +3886 mb (Stone, IAEA, INDC(NDS)-0833, 2021).", "The isomer shift is against NpAl₂, from the density at the nucleus by a straight line that is fitted to the measured shifts of 6 sites. So few sites, of which only one is in a metal, make the known error itself unsure. The one of Np(VI) was missed by 16 mm/s when it was left out of the fit. We haven't compared this nucleus's calculated couplings with measured ones.", "Spin–orbit coupling is left out, which can move the gradients at and beside Np. In our tests it moved some heavy elements' by next to nothing, and Bi's in Bi₂Se₃ by over half.", "The gradients are those of the magnetic state, whose order, uneven filling of the orbitals or slight distortion can give a site a gradient or an asymmetry that the structure's symmetry forbids.", "The remaining notes are on the crystal's structure and ground state.", "The ground state's moments on neptunium are the spins alone, without the orbital moments that spin–orbit coupling brings. The real moments on neptunium, and their order, may be quite different, or they may vanish.", "With spin–orbit coupling a gap in r²SCAN+U is usually too narrow, so it needn't be nearer the real one than the gap without.", "r²SCAN+U can choose the wrong magnetic order, or give one to a crystal that really has none."], "caution": "The crystal's structure or ground state is in some doubt; see the notes after the results.", "values": {"sites": {"Np": {"isomer_shift_mm_per_s": -31, "quadrupole_coupling_mm_per_s": null}}}, "structure": {"cell": {"a": 12.423, "b": 3.603, "c": 7.301, "beta": 98.89}, "sites": [["Cs", "2a", 0, 0, 0], ["K", "4i", 0.2497, 0, 0.7055], ["Np", "2d", 0, 0.5, 0.5], ["O", "4i", 0.0961, 0, 0.4076], ["O", "4i", 0.4007, 0, 0.2604]], "relaxed_in": "r²SCAN+U (U = 1 eV on Np)", "starting_structure": "a calculated one from the Alexandria database"}, "ground_state": {"method": "r²SCAN+U", "program": "dft", "energy_above_hull_meV_per_atom": 31, "magnetic_order": "ferromagnetic", "kind_of_order_is_decided_in_this_method": false}, "notes_on_the_results": {"notes": ["At Np the calculation gives a quadrupole coupling eQVzz of −88.30 mm/s, from Vzz = −45.1 along b and η = 0.41, with Vzz in 10²¹ V/m².", "No quadrupole coupling is given as a value, since the f shell may be partly filled, and this calculation can't be relied on for which of its orbitals are filled.", "No hyperfine field is given, since at Np it usually comes mostly from the 5f electrons' orbital moment, which needs spin–orbit coupling.", "The remaining notes are on the crystal's structure and ground state.", "The magnetic order is undecided, since the lowest states are too close to rank with confidence.", "The gap depends on the order: in r²SCAN+U and on the same k-points, another state, with opposed spins and no net moment, has a gap that is 0.13 eV wider.", "The electrons with a U may settle in several states, and this is the lowest that a search found in this cell."]}, "run_times": {"this_property": ["r²SCAN single point (8 atoms, 80 k-points, spin-polarised): 32 s on 4 vCPUs (Intel Xeon).", "r²SCAN single point (8 atoms, 240 k-points, spin-polarised): 23 s on 16 vCPUs (Intel Xeon).", "r²SCAN single point with electric field gradients (8 atoms, 240 k-points, spin-polarised, 800 eV cutoff): 38 s on 16 vCPUs (Intel Xeon).", "Together these used 18 vCPU-minutes."]}}